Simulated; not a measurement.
{"formula": "Sc6Sb2AsSe3", "space_group": "C2/m", "property": "optical response and colour of a metal", "method": {"name": "r²SCAN", "program": "dft", "known_error": "In our tests on 21 metals, its reflectance near 633 nm missed the measured one by 4 percentage points in the median, but by 19 to 28 in copper, TiN and AuAl₂, and in an earlier test by 38 in VN."}, "notes": ["The spectrum is that of independent particles, without local fields or spin–orbit coupling. The free electrons' damping isn't calculated, but taken as 0.1 eV. The transitions between bands are smeared by 0.1 eV, and their lifetimes, which would smooth peaks and dips, are left out.", "A reflectance is a flat surface's at normal incidence, and the colour is that of its mirror reflection in daylight. They and ε are means over polarisations. The film is free-standing and has that mean ε, and the sunlight is AM1.5G. The sphere is far smaller than the wavelength, and a value for a range is a mean over photon energy.", "The lowest plasmon is taken as the first energy at which ε₁ rises through zero with an ε₂ under 2, or under 5 if that zero is sharp. The strongest peak of energy loss can lie far higher. Over 8 eV ε₁ often grazes zero, so the plasmon can be many eV wide, and another zero could have counted. Its energy hasn't been tested against measurement."], "structure": {"cell": {"a": 17.339, "b": 3.953, "c": 7.96, "beta": 103.2}, "sites": [["Sc", "4i", 0.1589, 0, 0.0715], ["Sc", "4i", 0.1606, 0, 0.5925], ["Sc", "4i", 0.4979, 0, 0.234], ["Sb", "4i", 0.3321, 0, 0.6642], ["As", "2a", 0, 0, 0], ["Se", "2c", 0, 0, 0.5], ["Se", "4i", 0.3322, 0, 0.1637]], "relaxed_in": "r²SCAN", "starting_structure": "a calculated one from the Alexandria database"}, "values": {"unscreened_plasma_energy_of_free_electrons_eV": 3.33, "least_unscreened_plasma_energy_over_polarisations_eV": 2.91, "polarisation_of_plasmon_and_onset": "in the direction in which the crystal conducts best", "lowest_plasmon_eV": 17.32, "interband_onset_eV": null, "reflectance_percent": {"450 nm": 34, "550 nm": 33, "633 nm": 33, "650 nm": 33}, "permittivity_at_633_nm": {"ε1": 5.4, "ε2": 8.3}, "interband_ε2": {"0.5 eV": 26, "0.75 eV": 11, "1 eV": 6.3, "1.25 eV": 6.0, "1.5 eV": 6.7, "2 eV": 8.2, "3 eV": 9.4, "5 eV": 8.3}, "colour_CIELAB": {"L*": 64, "a*": 1, "b*": -2, "C*": 2}, "sunlight_absorbed_by_an_opaque_piece_percent": 59, "daylight_through_a_10_nm_film_percent": 45, "width_of_hyperbolic_range_eV": 0.0, "absorption_of_a_small_sphere_in_water_um2_per_um3": {"400 to 700 nm": 14, "700 to 1350 nm": 13}, "mean_interband_ε2_from_800_to_2500_nm": 9.3}, "ground_state": {"method": "r²SCAN", "program": "dft", "energy_above_hull_meV_per_atom": 37, "magnetic_order": "none"}, "notes_on_the_results": {"notes": ["The free electrons' plasma energy is 3.33 eV (3.5 along b, 3.5 at 9° from a and 2.9 nearly perpendicular to the ab plane). The plasmon is given for light polarised in the direction in which the crystal conducts best. That polarisation's ε₁ first rises through zero at 1.30 eV, but with an ε₂ of 5.7 that is too damped to count as a plasmon. The lowest zero that is sharp, or has little loss, is the plasmon at 17.32 eV.", "Up to 8 eV, the mean ε₂ of the transitions between bands has a local peak of 9.4 at 3.0 eV. For light polarised in the direction in which the crystal conducts best, the ε₂ of the transitions between bands is already over 1 at 0.3 eV, the lowest energy that is looked at, so no onset is given. A clear window, in which it stays under 1 just above the plasmon, is looked for only where the plasmon lies under 5 eV.", "At 633 nm, depending on the polarisation, the reflectance runs from 31 to 34%, a contrast of 3 points.", "Between 0.5 and 5 eV, a small sphere of it in water absorbs with its most prominent peak at 1.15 eV, where its cross-section for each volume is 18 μm² per μm³ and ε is −3.5 + 5.4i for the polarisation that absorbs most. By 5 eV that cross-section has risen further, to 49. The sphere's plasmon needs ε₁ near −3.5 and a small ε₂.", "From 5.35 eV to 6.59 eV, ε₁ is negative for one polarisation and positive for another, and that is the widest of several such stretches. But to count as hyperbolic it has to be larger in size than ε₂ in both, and no such range is 0.05 eV wide. Within that stretch it comes nearest at 6.28 eV, where ε is −0.49 + 6.5i at 41° from a and 0.78 + 6.7i at 28° from c."]}, "run_times": {"this_property": ["r²SCAN single point with independent-particle optics (12 atoms, 240 k-points, 120-point k-mesh for the optics, 186 bands, k·p interpolation between the k-points): 69 s on 16 vCPUs (AMD EPYC)."]}}